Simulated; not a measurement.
{"formula": "Y2Pd2In", "space_group": "Immm", "property": "electric field gradients and quadrupole couplings", "method": {"name": "r²SCAN", "program": "our DFT code", "known_error": "In our tests on 74 crystals, 83 quadrupole couplings of various elements lay typically 10% from the measured ones, and within 25% four times in five, though small ones can be far off."}, "notes": ["The gradients are for atoms at rest. Vzz is the tensor's principal value of largest size. A coupling is the size of eQVzz/h, for the isotope's tabulated quadrupole moment Q (Stone, IAEA, INDC(NDS)-0833, 2021).", "Spin–orbit coupling is left out, which can move the gradients at and beside In. In our tests it moved some heavy elements' by next to nothing, and Bi's in Bi₂Se₃ by over half.", "The gradient at Pd is what is left of large parts that cancel. In our repeats of gradients over 0.3 × 10²¹ V/m² that passed our other checks, our DFT code's and VASP's sizes differed by over a quarter at 3 of 36 sites of Pd and 12 of 55 of Pt."], "caution": "Some of these results are doubtful; see the notes after them.", "values": {"sites": {"Y": {"Vzz_1e21_V_per_m2": 3.2, "asymmetry": 0.08}, "Pd": {"Vzz_1e21_V_per_m2": 14.0, "asymmetry": 0.0, "isotope": "105Pd", "quadrupole_coupling_size_MHz": 223, "highest_NQR_line_MHz": 66.9}, "In": {"Vzz_1e21_V_per_m2": 7.31, "asymmetry": 0.73, "Vzz_axis": "along c", "isotope": "115In", "quadrupole_coupling_size_MHz": 136, "highest_NQR_line_MHz": 21.7}}}, "structure": {"cell": {"a": 4.555, "b": 5.856, "c": 8.272}, "sites": [["Y", "4i", 0, 0, 0.2952], ["Pd", "4g", 0, 0.2732, 0], ["In", "2b", 0, 0.5, 0.5]], "relaxed_in": "r²SCAN", "starting_structure": "a calculated one from the Alexandria database"}, "ground_state": {"method": "r²SCAN", "program": "our DFT code", "energy_above_hull_meV_per_atom": 47, "magnetic_order": "none"}, "notes_on_the_results": {"notes": ["By Löwdin's projections, In's p orbital along the axis of Vzz holds 0.92 electrons, and the two across it 0.89 each on average. These counts move charge from anions to cations, so they compare only between sites with like neighbours, and to about 0.03 electron. In our tests an imbalance of under 0.2 electron followed the gradient poorly.", "At Y and Pd, a coarser mesh of k-points may change the gradient by up to a quarter, or by 0.04 × 10²¹ V/m² where it is small.", "The remaining notes are on the crystal's structure and ground state.", "The crystal lies 47 meV per atom above another structure of this formula, one from the Materials Project in space group P4/mbm."]}, "run_times": {"this_property": ["Our DFT code, r²SCAN single point with electric field gradients (5 atoms, 3,888 k-points): 16 s on 16 vCPUs (Intel Xeon).", "Our DFT code, r²SCAN single point with electric field gradients (5 atoms, 1,728 k-points): 19 s on 4 vCPUs (Intel Xeon).", "Our DFT code, r²SCAN single point (5 atoms, 864 k-points): 27 s on 4 vCPUs (Intel Xeon).", "Together these used 7.3 vCPU-minutes."]}}